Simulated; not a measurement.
{"formula": "RbReH2Cl8", "space_group": "P-1", "property": "effective masses", "method": {"name": "r²SCAN+rVV10 without spin–orbit coupling or phonons, as the bare bands' conductivity masses, averaged over each edge's carriers at 300 K", "program": "The DFT code and BoltzTraP2 26.3.1"}, "notes": ["A carrier's mass is the harmonic mean over directions.", "The distance to the next band is the least at one k-point, among the states within 0.1 eV of the edge.", "A density-of-states mass is that of one band with both spins which would hold as many carriers.", "Spin–orbit coupling on its heavy atoms can change the masses markedly.", "The moments are held in their order, which a real crystal may have lost at 300 K. Another order, even of nearly the same energy, can halve or double a heavy mass.", "Values are capped at 50 mₑ. A heavier mass is only rough, and the interpolation's noise can make it far too light.", "Coordinates of k are in the reciprocal axes of the conventional cell.", "The remaining notes are on the crystal's structure and ground state.", "Without a U, the gap in r²SCAN+rVV10 of a compound with moments on an open d shell can be several times too narrow.", "The magnetic orders were compared without spin–orbit coupling, which is strong on Re, and can change which is lowest.", "r²SCAN+rVV10 can choose the wrong magnetic order, or give one to a crystal that really has none."], "caution": "Some of these results are doubtful; see the notes after them.", "values": {"electron_mass_mₑ": 3.1, "electron_masses_by_direction_mₑ": {"at 14° from b": 2.1, "at 17° from the normal to the bc plane": 2.2, "normal to the ab plane": "over 50"}, "electron_mass_within_layers_mₑ": 4.1, "electron_density_of_states_mass_mₑ": 4.3, "effective_density_of_conduction_states_at_300_K_per_cm3": 2.2e+20, "conduction_bottom_at": "near k = (0.11, 0.22, −0.07)", "distance_to_the_next_conduction_band_of_its_spin_eV": 3.36, "distance_to_the_conduction_bottom_of_the_other_spin_eV": 0.81, "hole_mass_mₑ": 3.5, "hole_masses_by_direction_mₑ": {"at 13° from b": 1.8, "at 19° from the normal to the bc plane": 4.2, "at 4° from the normal to the ab plane": 12}, "hole_mass_within_layers_mₑ": 5.1, "hole_density_of_states_mass_mₑ": 4.4, "effective_density_of_valence_states_at_300_K_per_cm3": 2.3e+20, "valence_top_at": "near k = (0.16, 0.24, 0.45)", "distance_to_the_next_valence_band_of_its_spin_eV": 0.02, "distance_to_the_valence_top_of_the_other_spin_eV": 1.03}, "structure": {"cell": {"a": 6.012, "b": 6.017, "c": 8.885, "alpha": 76.97, "beta": 77.71, "gamma": 78}, "sites": [["Rb", "1a", 0, 0, 0], ["Re", "1b", 0, 0, 0.5], ["H", "2i", 0.4733, 0.7069, 0.2711], ["Cl", "2i", 0.0812, 0.2547, 0.6309], ["Cl", "2i", 0.1662, 0.2126, 0.2629], ["Cl", "2i", 0.3538, 0.7709, 0.5243], ["Cl", "2i", 0.5319, 0.6897, 0.1238]], "relaxed_in": "r²SCAN+rVV10", "starting_structure": "a calculated one from the Alexandria database"}, "ground_state": {"method": "r²SCAN+rVV10", "program": "dft", "energy_above_hull_meV_per_atom": 30, "magnetic_order": "ferromagnetic", "kind_of_order_is_decided_in_this_method": false}, "notes_on_the_results": {"notes": ["Electrons, whose edge lies at a point near k = (0.11, 0.22, −0.07): 2.06 mₑ at 14° from b, 2.19 at 17° from the normal to the bc plane and 87 normal to the ab plane, with a harmonic mean of 3.14. Within the layers the mass runs from 2.16 mₑ along a to 33.5 at 11° from the normal to the ab plane, with a harmonic mean of 4.06. Their density-of-states mass, that of one band with both spins which would hold as many carriers as all their valleys do, is 4.29 mₑ. At the edge's own wavevector, the next band of its spin lies 3.50 eV higher. Among the states within 0.1 eV of the edge, that vertical distance falls to about 3.36 eV. The other spin's edge lies about 0.81 eV higher.", "HSE06 puts the conduction bottom at zone-boundary point k = (0, 0, 0.5), so the electrons' masses may differ from these.", "HSE06 puts the valence top at zone-boundary point k = (0, 0, 0.5), so the holes' masses may differ from these.", "The gap of these bands, 0.12 eV, is well under HSE06's, 0.96, so their edges may be other states than the real ones, or have other shapes.", "The remaining notes are on the crystal's structure and ground state.", "The magnetic order is undecided, since the lowest states are too close to rank with confidence."], "on_the_method": {"known_error": "We have no test on magnets or on bands as narrow as its electrons' and holes', whose masses depend strongly on the functional, and whose real carriers often hop as small polarons."}}, "run_times": {"this_property": ["r²SCAN+rVV10 single point with band energies, 6 runs (12 atoms, 144 k-points, spin-polarised): from 14 s (bands at 2 k-points) to 37 s (bands at 320 k-points) on 16 vCPUs (Intel Xeon), summing to 2.8 min.", "BoltzTraP2, band interpolation and Boltzmann transport (12 atoms, 3 bands, 597 irreducible k-points): 6 s on 4 vCPUs (Intel Xeon).", "Together these used 44 vCPU-minutes."]}}